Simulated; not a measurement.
{"title": "H• breaking the last Si–Si back bond of (*Si)SiH₂(OH), on Si(111), with one H on each top Si atom", "sort": "a radical's attack on the last back bond", "process": "chemical etching, by neutral molecules or atoms in a vacuum, with no ions, light or solvent", "equation": "(*Si)SiH₂(OH) + H(g) → *Si• + SiH₃(OH)(g)", "notation": "A star marks an atom that is bound to the rest of the solid, a dot a dangling bond, and (g) one molecule or atom in the gas.", "surface": "Si(111), with one H on each top Si atom. In place of one H, a further Si atom with H, H and OH was bound to the surface.", "molecules": ["H, hydrogen atom"], "series": [{"series": "A radical breaks one of a surface atom's bonds (the etchant: H; the surface: Si(111), with one H on each top Si atom; the site: 1; the bond: to *Si (a back bond); the atom's bonds to the solid: 1; the atom that the radical attacks: the reacting one; the added atom: Si)", "what_changes": "the atom's end groups", "here": "H₂(OH)"}], "method": {"slab": "The slab was cut from the bulk crystal, with 3 bilayers and an H-capped back. The lowest bilayer and its H are held. For this record DFT relaxed all but the 27 held atoms of the slab's 76 (Si₅₅H₂₀O), in a periodic cell of 11.53 by 11.53 Å at 120° (1.15 nm²) that is 27.5 Å high. The cell's sides and the held atoms' places were set beforehand, with our DFT code, another plane-wave PAW code.", "dft": "Plane-wave PAW DFT in VASP 6.6.1, with a cutoff of 500 eV, a 2×2 mesh of k-points shifted from Γ by 0.5 and 0.5 of a step, Gaussian smearing of 0.01 eV and a dipole correction. Each gas is one molecule in a box, at the same cutoff. The PAW datasets are VASP's H_GW, O_GW_new and Si, whose projectors are applied in real space on slabs. Structures were converged on r²SCAN+rVV10's own forces, to 0.03 eV/Å unless a doubt says otherwise, by our optimiser, in which a learned potential only chooses the next point. Each energy is then a single point from a fresh start, with its total moment held at a whole number. Where a closed shell on a slab had orbitals that polarise easily, or a narrow gap, a start with opposed moments was tried too, and a triplet if that won, if the gap was narrow or, in r²SCAN+rVV10, if one atom had filled and empty levels close together. A molecule with a small gap was tried at other total moments. Other methods began from r²SCAN+rVV10's moments, and on a slab kept an open shell's total. The lowest state is given, and that search can miss a lower one. The values in HSE06-D3(BJ), rev-vdW-DF2 and RPBE are such single points on r²SCAN+rVV10's structures, and not those methods' own minima or saddles. RPBE has no dispersion term, so can put a state that dispersion binds, as it does a large adsorbed molecule, far too high. Short launches in RPBE start each run, seed its spins, and print the charges of r²SCAN+rVV10's orbitals, which they then hold still. Their energies and forces, of which VASP can warn, aren't used. HSE06's exact exchange is on VASP's coarser grid (PRECFOCK = Fast), which by an estimate puts about 1% of such cases off by 0.02 to 0.05 eV, or over 10% of a small value.", "search": "Paths were searched with the potential PET-MAD (PET-MAD-S 1.6, learned from r²SCAN without spin), with D3(BJ) added. From 1 choice of reacting atoms it relaxed 80 poses with the bonds half made, tried to climb from 3 of them to saddles, and drove the bonds from 10 other starts, and found 10 paths, repeats included. One of the lowest paths was then tried in DFT. A lower path, or another reaction altogether, may exist. Any barrier between the gas and the path's start wasn't searched for in DFT. Beside those counts, a second search from 24 new starts, with another learned potential, offered DFT one further path. Paths that begin after some other reaction were refused. The lowest product was also sought by a second search, from new starts.", "clusters": "A value “on a cluster” is the slab's in HSE06-D3(BJ), plus the named method's less HSE06-D3(BJ)'s on H13OSi5, which is cut from each structure around the reacting atoms, with H on its 9 cut bonds. A gas is its own cluster. Those runs are PySCF's, all-electron and scalar-relativistic (X2C), with density fitting and no counterpoise correction. The functionals are in x2c-TZVPPall with added diffuse functions, and the VV10 and rVV10 terms are evaluated on densities that were converged without them. CCSD(T) is on restricted Hartree–Fock orbitals in x2c-TZVPPall, with a frozen core, and without the empty natural orbitals that MP2 and HSE06 hardly fill. MP2 adds those orbitals and the step to x2c-QZVPPall with diffuse functions, without extrapolating. Whatever the cluster leaves out, such as most of a molecule's binding by dispersion, stays the hybrid's. As a test of the cut, the change from r²SCAN+rVV10 to HSE06-D3(BJ) in the reaction energy differs by 0.02 eV between cluster and slab, or 2% of that value. In six steps of deposition, ωB97M-V's values on a cluster lay a mean 0.07 eV (6%) from its values on the whole slab in our DFT code, mostly binding more, and 0.19 eV (25%) for one adsorption.", "zero_point_terms": "They are harmonic, from the vibrations of 10 atoms at and around the reacting bonds, with all the others held. DFT's are from central differences of 0.03 Å, which soften the turning of an X–H, so that a free H₂'s or HF's reads up to about 200i cm⁻¹. "}, "known_errors": ["For five abstractions of H from silanes and germane by H or Br atoms in the gas, whose measured activation energies are 0.03 to 0.22 eV, r²SCAN+rVV10 and HSE06-D3(BJ) gave no barrier, and CCSD(T) on r²SCAN+rVV10's paths was 67% too low, so all missed our mark. The highest step of one atom's removal didn't predict the measured activation energies of eight whole etches of Si and SiO₂, and missed our mark. Three of those, all by halogens or their atoms, had a stage for which no path to a stable product was found, and the other five were off by 0.8 eV on average (about 80%). These checks, and any counts of repeated searches, are from calculations in our DFT code, another code. The quickest 26 of 28 steps that were searched afresh in both codes had the same sort of outcome, though in one a search found only a part of the path. Their r²SCAN+rVV10 barriers and other energies differed by a mean 0.018 eV (under 2%), and by at most 0.05 eV but for two reaction energies (0.13 and 0.28 eV), whose searches probably found different products. The other 2 weren't compared.", "In a random 44 steps with a whole barrier, a harder search from another seed moved that by a mean 0.04 eV (3%), and lowered no highest saddle by over 0.05 eV, but in two it found only a barrier 0.3 or 0.5 eV (5 or 48%) higher. Of eight with a partial or stray path, it lowered one by 1.05 eV (75% of those barriers' mean). Of 11 with no barrier, it gave a saddle in one. ", "Energies are electronic ones, extrapolated to no smearing, with no zero-point, thermal or entropy terms and no spin–orbit coupling. They hold for this slab and coverage, and the slab's size wasn't varied for this case."], "doubts": ["Semilocal DFT spreads an unpaired electron too widely, which usually lowers a radical's barriers, and can remove them.", "Some of these results are doubtful; see the notes after them."], "reacting_bonds": {"mechanism_searched": "The radical binds to the reacting Si atom, and the bond parts. An attack on the bond's other atom is another step.", "site_and_mechanism": "directly", "bonds_to_form": ["Si72–H77"], "bonds_to_break": ["Si72–Si46"]}, "outcome": "No barrier was found along this path. DFT followed it downhill to the reacted state. It starts 0.04 eV above the reactants apart, with the gas's nearest atom 2.9 Å from one of the surface's. The step's largest rise is from the path's end to the products apart.", "values": [{"quantity": "barrier from the path's start to its end", "definition": "No saddle was found, in r²SCAN+rVV10. The other methods didn't test that.", "eV": {"r²SCAN+rVV10": 0.0}}, {"quantity": "largest rise", "definition": "Each method's own largest rise from one state to a later one, between the reactants and the products, among the states that it calculated. In r²SCAN+rVV10 it's from the path's end to the products apart.", "eV": {"r²SCAN+rVV10": 0.23, "CCSD(T) on a cluster": 0.24, "HSE06-D3(BJ)": 0.32, "rev-vdW-DF2": 0.26, "RPBE": 0.0, "ωB97M-V on a cluster": 0.28}, "agreement": "The slab's 3 methods with dispersion span 0.09 eV, or 39% of r²SCAN+rVV10's value.", "zero_point_term_to_add_eV": {"r²SCAN+rVV10": 0.0}}, {"quantity": "reaction energy", "definition": "The energy of the products apart less that of the reactants apart. It's negative where the step releases energy. The surface after was relaxed from this path's end, and may not be in its lowest form.", "eV": {"r²SCAN+rVV10": -0.95, "CCSD(T) on a cluster": -0.94, "HSE06-D3(BJ)": -0.77, "rev-vdW-DF2": -0.99, "RPBE": -1.32, "ωB97M-V on a cluster": -0.91}, "agreement": "The slab's 3 methods with dispersion agree on the sign, and span 0.22 eV, or 23% of r²SCAN+rVV10's value. RPBE, without dispersion, has the same sign as r²SCAN+rVV10.", "zero_point_term_to_add_eV": {"r²SCAN+rVV10": 0.17}}, {"quantity": "reaction energy before anything leaves", "definition": "The energy of the path's end less that of the reactants apart.", "eV": {"r²SCAN+rVV10": -1.18, "CCSD(T) on a cluster": -1.18, "HSE06-D3(BJ)": -1.09, "rev-vdW-DF2": -1.24, "RPBE": -1.15, "ωB97M-V on a cluster": -1.19}, "agreement": "The slab's 3 methods with dispersion agree on the sign, and span 0.15 eV, or 13% of r²SCAN+rVV10's value. RPBE, without dispersion, has the same sign as r²SCAN+rVV10.", "zero_point_term_to_add_eV": {"r²SCAN+rVV10": 0.17}}, {"quantity": "desorption energy of what leaves", "definition": "The energy of the products apart less that of the path's end. It includes the surface's relaxation afterwards, and no barrier to it was searched for.", "eV": {"r²SCAN+rVV10": 0.23, "CCSD(T) on a cluster": 0.24, "HSE06-D3(BJ)": 0.32, "rev-vdW-DF2": 0.26, "RPBE": -0.17, "ωB97M-V on a cluster": 0.28}, "agreement": "The slab's 3 methods with dispersion agree on the sign, and span 0.09 eV, or 39% of r²SCAN+rVV10's value. RPBE, without dispersion, has the opposite sign to r²SCAN+rVV10.", "zero_point_term_to_add_eV": {"r²SCAN+rVV10": 0.0}}], "notes": ["A separate search over sites and conformers found no product of this equation alone that lies more than 0.05 eV below this path's."], "states": {"about": "All of these are r²SCAN+rVV10's, unless a key names another method. An atom's number is its place in the cell, and a bonded neighbour is any atom within about 1.3 times the sum of the covalent radii, which at a saddle can be a mere contact. Energies count from the surface before the step, with any arriving gas far away. Stiff vibrations are the harmonic ones above 1300 cm⁻¹, of the atoms around the reacting bonds alone. An atom's moment is that within its Voronoi cell. A slab's gap and edges are those of the whole thin slab at its k-points, surface states and underside included, so they aren't the material's own. Those points omit Γ, so they can overstate even the slab's gap, and serve only to compare states. Where a molecule has no bound empty level, its LUMO is a state of its box. The dipole is the whole cell's, and is positive where its positive end is on top. Bader's charges are left out where their basins were doubtful, and on a slab with covalent bonds between like atoms, where their signs can mislead. Hirshfeld's are on another scale, and are usually several times smaller. ", "in_order": [{"state": "the surface before the step", "is": "a minimum", "lengths_Å": {"Si72–Si46": 2.35}, "stiff_vibrations_per_cm": [2173, 2221, 3772], "bonded_neighbours_Å": {"Si46": "Si43 2.35, Si37 2.35, Si72 2.35, Si45 2.35", "Si72": "H73 1.48, H74 1.49, O75 1.65, Si46 2.35"}, "hirshfeld_charges_e": {"Si46": -0.01, "Si72": 0.3}, "gap_eV": {"r²SCAN+rVV10": 1.43, "HSE06-D3(BJ)": 1.85}, "band_edges_from_the_vacuum_eV": {"r²SCAN+rVV10": {"highest_filled": -5.25, "lowest_empty": -3.82}, "HSE06-D3(BJ)": {"highest_filled": -5.49, "lowest_empty": -3.64}}, "dipole_e_Å": -0.12}, {"state": "the arriving gas", "is": "an atom of H", "bonded_neighbours_Å": {"H77": "none"}, "hirshfeld_charges_e": {"H77": 0.0}, "moments_muB": {"molecule": 1.0, "H77": 1.0}}, {"state": "the path's start", "is": "no minimum, but the point from which DFT's free relaxation began, as the potential's search placed it", "energy_eV": 0.04, "lengths_Å": {"Si72–H77": 3.99, "Si72–Si46": 2.33}}, {"state": "the path's end", "is": "a minimum", "energy_eV": -1.18, "lengths_Å": {"Si72–H77": 1.49, "Si72–Si46": 3.51}, "stiff_vibrations_per_cm": [2199, 2214, 2219, 3839], "bonded_neighbours_Å": {"Si46": "Si43 2.32, Si37 2.32, Si45 2.32", "Si72": "H73 1.48, H74 1.48, H77 1.49, O75 1.65", "H77": "Si72 1.49"}, "hirshfeld_charges_e": {"Si46": 0.04, "Si72": 0.36, "H77": -0.09}, "moments_muB": {"cell": 1.0, "Si46": 0.6}, "gap_eV": {"r²SCAN+rVV10": 1.14, "HSE06-D3(BJ)": 1.5}, "dipole_e_Å": 0.2}, {"state": "the surface after the step", "is": "a minimum", "bonded_neighbours_Å": {"Si46": "Si37 2.33, Si45 2.33, Si43 2.33"}, "hirshfeld_charges_e": {"Si46": 0.02}, "moments_muB": {"cell": 1.0, "Si46": 0.67}, "gap_eV": {"r²SCAN+rVV10": 1.11, "HSE06-D3(BJ)": 1.5}, "band_edges_from_the_vacuum_eV": {"r²SCAN+rVV10": {"highest_filled": -5.06, "lowest_empty": -3.95}, "HSE06-D3(BJ)": {"highest_filled": -5.3, "lowest_empty": -3.8}}, "dipole_e_Å": -0.01}, {"state": "the leaving gas", "is": "a molecule of SiH₄O", "lengths_Å": {"Si72–H77": 1.48}, "stiff_vibrations_per_cm": [2203, 2208, 2254, 3858], "bonded_neighbours_Å": {"Si72": "H73 1.48, H77 1.48, H74 1.48, O75 1.65", "H77": "Si72 1.48"}, "hirshfeld_charges_e": {"Si72": 0.38, "H77": -0.09}, "homo_lumo_gap_eV": {"r²SCAN+rVV10": 6.97, "HSE06-D3(BJ)": 7.56}}]}, "structures": {"about": "Positions in Å of the reacting groups and the atoms that hold them, with the vacuum along +z. The minima and saddles are r²SCAN+rVV10's. The slab is periodic in its plane, so two bonded atoms may be printed a cell apart.", "the path's start": "Si37 5.77 5.55 13.77; Si43 1.93 5.55 13.76; Si45 3.85 2.22 13.76; Si46 3.85 4.43 14.53; Si72 3.69 4.46 16.86; H73 3.40 5.84 17.34; H74 2.54 3.60 17.28; O75 5.12 3.90 17.48; H76 5.19 3.86 18.44; H77 3.75 4.46 20.85", "the path's end": "Si37 5.78 5.55 13.78; Si43 1.91 5.55 13.76; Si45 3.85 2.21 13.78; Si46 3.84 4.44 14.42; Si72 3.99 4.32 17.93; H73 3.91 5.76 17.58; H74 2.72 3.65 17.53; O75 5.26 3.62 17.14; H76 5.96 3.23 17.68; H77 4.18 4.18 19.39"}, "notes_on_the_results": {"doubts": ["DFT gives the path's end an imaginary vibration, of 203i cm⁻¹, so it may be no true minimum."]}, "run_times": ["relaxations with the learned potential PET-MAD and D3(BJ) (76 atoms): 89 s on 8 vCPUs (AMD EPYC).", "search for the step's paths with the learned potential PET-MAD and D3(BJ) (77 atoms): 513 s on 16 vCPUs (AMD EPYC).", "starts for a second search with the learned potential PET-MAD and D3(BJ) (77 atoms): 116 s on 8 vCPUs (AMD EPYC).", "searches for saddles and their ends with a learned potential, and not DFT (77 atoms): 16 s on one shared H100.", "single points on a second search's paths with the learned potential PET-MAD and D3(BJ) (77 atoms): 71 s on 4 vCPUs (AMD EPYC).", "search for the lowest product with the learned potential PET-MAD and D3(BJ) (77 atoms): 99 s on 16 vCPUs (AMD EPYC).", "first guesses at the step's saddles with the learned potential PET-MAD and D3(BJ) (77 atoms): 202 s on 16 vCPUs (AMD EPYC).", "relaxations with a learned potential, and not DFT (71 atoms): 5 s on one shared H100.", "checks of the proposed structures with the learned potential PET-MAD and D3(BJ) (77 atoms): 36 s on 8 vCPUs (AMD EPYC).", "single points of a molecule or a capped cluster in HSE06-D3(BJ), ωB97M-V, r²SCAN+rVV10, in a triple-zeta basis, in PySCF, 5 runs (1 to 19 atoms): 7 to 262 s each on 8 vCPUs (AMD EPYC, Intel Xeon).", "CCSD(T) of a molecule or a capped cluster in a triple-zeta basis, with MP2 in a quadruple-zeta one, in PySCF, 3 runs (1 to 18 atoms): 4 to 197 s each on 8 vCPUs (AMD EPYC, Intel Xeon).", "CCSD(T) of a molecule or a capped cluster in a triple-zeta basis, with MP2 in a quadruple-zeta one, in PySCF, 2 runs (13 to 19 atoms): 180 to 1,780 s each on 16 vCPUs (AMD EPYC)."]}